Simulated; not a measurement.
{"formula": "Sc2Mo4In3C3", "space_group": "C2/c", "property": "electric field gradients and quadrupole couplings", "method": {"name": "r²SCAN", "program": "dft", "known_error": "In our tests on 74 crystals, 83 quadrupole couplings of various elements lay typically 10% from the measured ones, and within 25% four times in five, though small ones can be far off."}, "notes": ["The gradients are for atoms at rest. Vzz is the tensor's principal value of largest size. A coupling is the size of eQVzz/h, for the isotope's tabulated quadrupole moment Q (Stone, IAEA, INDC(NDS)-0833, 2021). A site's number counts its element's sites in the structure's order.", "Spin–orbit coupling is left out, which can move the gradients at and beside In. In our tests it moved some heavy elements' by next to nothing, and Bi's in Bi₂Se₃ by over half."], "caution": "Some of these results are doubtful; see the notes after them.", "values": {"sites": {"Sc": {"Vzz_1e21_V_per_m2": -0.84, "asymmetry": 0.86, "isotope": "45Sc", "quadrupole_coupling_size_MHz": 4.48, "highest_NQR_line_MHz": 0.884}, "Mo1": {"Vzz_1e21_V_per_m2": 3.31, "asymmetry": 0.93, "isotope": "95Mo", "quadrupole_coupling_size_MHz": 1.76, "highest_NQR_line_MHz": 0.471}, "Mo2": {"Vzz_1e21_V_per_m2": -3.74, "asymmetry": 0.8, "isotope": "95Mo", "quadrupole_coupling_size_MHz": 1.99, "highest_NQR_line_MHz": 0.544}, "In1": {"Vzz_1e21_V_per_m2": -20.8, "asymmetry": 0.33, "Vzz_axis": "at 89° to its shortest bond (to In)", "isotope": "115In", "quadrupole_coupling_size_MHz": 389, "highest_NQR_line_MHz": 64.2}, "In2": {"Vzz_1e21_V_per_m2": -20.9, "asymmetry": 0.3, "Vzz_axis": "at 90° to its shortest bond (to In)", "isotope": "115In", "quadrupole_coupling_size_MHz": 391, "highest_NQR_line_MHz": 64.7}, "C1": {"Vzz_1e21_V_per_m2": 1.27, "asymmetry": 0.2}, "C2": {"Vzz_1e21_V_per_m2": -0.73, "asymmetry": 0.67}}}, "structure": {"cell": {"a": 9.556, "b": 5.557, "c": 14.4, "beta": 103.18}, "sites": [["Sc", "8f", 0.0463, 0.08, 0.9046], ["Mo", "8f", 0.1089, 0.4089, 0.0737], ["Mo", "8f", 0.2287, 0.4217, 0.4265], ["In", "4e", 0, 0.5367, 0.25], ["In", "8f", 0.1914, 0.107, 0.2524], ["C", "4c", 0.25, 0.25, 0], ["C", "8f", 0.0849, 0.2545, 0.4998]], "relaxed_in": "r²SCAN", "starting_structure": "a calculated one from the Open Quantum Materials Database"}, "ground_state": {"method": "r²SCAN", "program": "dft", "energy_above_hull_meV_per_atom": 1, "magnetic_order": "none"}, "notes_on_the_results": {"notes": ["By Löwdin's projections, In1's p orbital along the axis of Vzz holds 0.99 electrons, and the two across it 0.65 each on average; In2's p orbital along the axis of Vzz holds 1.00 electrons, and the two across it 0.66 each on average. These counts move charge from anions to cations, so they compare only between sites with like neighbours, and to about 0.03 electron. In our tests such counts followed large changes of a gradient, but not always those of about 10%.", "At Sc, Mo1, Mo2, C1 and C2, a coarser mesh of k-points may change the gradient by up to a quarter, or by 0.04 × 10²¹ V/m² where it is small.", "Where the asymmetry is near 1, Vzz's sign and axis say little."]}, "run_times": {"this_property": ["r²SCAN single point with electric field gradients, 2 runs (24 atoms): 28 s (243 k-points) and 64 s (576 k-points) on 16 vCPUs (Intel Xeon).", "r²SCAN single point (24 atoms, 243 k-points): 40 s on 16 vCPUs (Intel Xeon).", "Together these used 35 vCPU-minutes."]}}